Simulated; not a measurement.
{"formula": "Rb4CdPu3S8", "space_group": "R-3m", "property": "magnetic ground state among collinear orders", "method": {"name": "r²SCAN+rVV10", "program": "dft", "known_error": "On compounds of Ce, Yb and the actinides in our tests, it told rightly whether a magnet has a net moment or is an antiferromagnet in 29 of 41, and gave moments to 30 of 43 that have no magnetic order."}, "notes": ["The moments are spins alone, and a site's is that within a sphere whose radius is about 0.4 of its atom's shortest bond.", "A label such as S2 counts that element's sites, in the structure's order.", "The values with spin–orbit coupling rest on a further run, with no atom moved and the spins started along c. All the others leave it out. A small change in an actinide's spin doesn't show that the coupling matters little.", "The polarisation is averaged over about 0.1 eV.", "A partly filled 5f shell has several states in r²SCAN, and a calculation can end in one that is up to 0.1 eV per atom above the lowest, with another gap and another ranking of the magnetic orders.", "The moments on plutonium are the spins alone, without the orbital moment, which opposes the spin and is usually as large or larger. The real moments on plutonium, and their order, may be quite different, or they may vanish. With five 5f electrons plutonium's real moment is about 1 μB at most, and with six it is zero, so a larger spin here doesn't mean a larger real moment.", "r²SCAN+rVV10 can give a metal moments that are too large, or that the real one lacks, and can choose the wrong order."], "caution": "Some of these results are doubtful; see the notes after them.", "values": {"magnetic_order": "ferromagnetic", "kind_of_order_is_decided_in_this_method": false, "net_moment_μB_per_formula_unit": 14.0, "magnetisation_T": 0.37, "site_moments_μB": {"Pu": 4.51, "S2": -0.06, "S1": -0.08}, "spin_polarisation_at_fermi_level_percent": 100, "whole_band_gap_of_the_insulating_spin_eV": 2.76, "with_spin_orbit": {"sizes_of_spin_moments_μB": {"Pu": 4.32}, "net_spin_moment_μB_per_formula_unit": 13.54}, "without_it_on_the_same_k_points": {"sizes_of_spin_moments_μB": {"Pu": 4.51}, "net_spin_moment_μB_per_formula_unit": 14.0}, "list_of_orders": [{"order": "parallel spins", "energy_meV_per_magnetic_atom": 0}, {"order": "spins opposed in none of the Pu–Pu pairs at 4.09 Å and all at 7.93 Å", "energy_meV_per_magnetic_atom": 0.1}, {"order": "spins opposed in 1/3 of the Pu–Pu pairs at 4.09 Å and 5/6 at 7.93 Å", "energy_meV_per_magnetic_atom": 21}, {"order": "spins opposed in 1/3 of the Pu–Pu pairs at 4.09 Å and 2/3 at 7.93 Å", "energy_meV_per_magnetic_atom": 21}]}, "structure": {"cell": {"a": 8.184, "c": 22.717}, "sites": [["Rb", "3a", 0, 0, 0], ["Rb", "9e", 0.5, 0, 0], ["Cd", "3b", 0, 0, 0.5], ["Pu", "9d", 0.5, 0, 0.5], ["S", "6c", 0, 0, 0.2323], ["S", "18h", 0.1659, 0.8341, 0.1025]], "relaxed_in": "r²SCAN+rVV10", "starting_structure": "a calculated one from the Alexandria database"}, "ground_state": {"method": "r²SCAN+rVV10", "program": "dft", "energy_above_hull_meV_per_atom": 3}, "notes_on_the_results": {"notes": ["By their coarse meshes of k-points, the list's energies can be several meV off.", "The crystal's relaxation began in space group C2/m with 16 atoms in the primitive cell, and ended within 0.03 Å of the higher symmetry of space group R-3m.", "The magnetic order is undecided, since the lowest states are too close to rank with confidence. One of them has opposed spins and no net moment, and the values are for another.", "This is the lowest state found from six collinear starts. The list's distances and energies, per Pu, are from rougher runs with fewer k-points, on the structure relaxed from parallel spins. With the two compared states relaxed and with the full k-points, the best other state lies within 0.1 meV per Pu of it. The list leaves out further states, from +38 up.", "The ground state's Fermi level lies less than 0.1 eV below a gap of about 0.4 eV, with 1 hole between them for every 16 atoms. It is a half-metal, with its gap in the minority spin. r²SCAN puts the filled 5f levels of plutonium too high and the empty ones too low, which can close a gap, and then makes its magnetic order and spin polarisation unreliable.", "Spin–orbit coupling takes the ground state's density of states at the Fermi level from 0.57 to 0.71 per eV per atom."]}}